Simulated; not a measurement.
{"formula": "Mn4AuGeC2", "space_group": "P-6m2", "property": "magnetocrystalline anisotropy and orbital moments", "method": {"name": "r²SCAN with spin–orbit coupling, in the projected form, by second variation, summed by tetrahedra", "program": "dft", "known_error": "On 20 ferromagnetic metals in our tests, given their measured structures and orders, it had the measured easy direction for 16 and the anisotropy constant within a factor of two for 10, but another order can reverse its sign. r²SCAN has no unique form for spins that can tilt. On 60 random magnets with small cells, in the DFT code but with smearing, older PAW data and coarser k-meshes, the spin–orbit part in its multicollinear form, which we trust less, differed from the projected form's by a median of 21%, and had the other sign for 6. In the projected form, second variation came within 10% of self-consistent runs for 56 of the 58 of those that had both."}, "notes": ["These values belong to the calculated collinear order, which may well not be the real one, and another order would have others.", "With so heavy an element, second variation can be a third off a self-consistent result.", "The anisotropy is for 0 K, and includes the dipolar energy. We haven't tested the orbital moments against measurements.", "The remaining notes are on the crystal's structure and ground state.", "r²SCAN can give a metal moments that are too large, or that the real one lacks, and can choose the wrong order."], "caution": "The crystal's structure or ground state is in some doubt; see the notes after the results.", "structure": {"cell": {"a": 2.92, "c": 12.66}, "sites": [["Mn", "2g", 0, 0, 0.344], ["Mn", "2h", "1/3", "2/3", 0.1744], ["Au", "1a", 0, 0, 0], ["Ge", "1d", "1/3", "2/3", 0.5], ["C", "2i", "2/3", "1/3", 0.2577]], "relaxed_in": "r²SCAN", "starting_structure": "a calculated one from the Open Quantum Materials Database"}, "values": {"anisotropy_constant_MJ_per_m3": 0.21, "anisotropy_energy_meV_per_magnetic_atom": 0.03, "easy_axis": "c", "direction_is_clear_of_the_k_point_error": false, "orbital_moments_μB": {"spins along c": {"Mn1": 0.023, "Mn2": 0.019, "Au": 0.028}, "spins along a": {"Mn1": 0.028, "Mn2": 0.001, "Au": 0.04}}}, "ground_state": {"method": "r²SCAN", "program": "dft", "energy_above_hull_meV_per_atom": 125, "magnetic_order": "antiferromagnetic", "kind_of_order_is_decided_in_this_method": false}, "notes_on_the_results": {"notes": ["In the calculated order, spins are parallel out to 2.92 Å, and opposed in all of the Mn1–Mn1 pairs at 3.95 Å and in none of the Mn1–Mn2 pairs at 4.00 Å. An element's sites are numbered as they come in the structure. The real crystal's pattern can be another.", "Spin–orbit coupling is added to the collinear state by second variation. In r²SCAN the spin moments within atomic spheres are Mn1 ±2.36, Mn2 ±2.63, Au ±0.07, C ±0.27 μB.", "The easy axis comes out as c. Spins at right angles to it, along a, cost 0.0302 meV per magnetic atom more, so K = 0.207 MJ/m³, to within about 0.194 from the k-points and how they are summed. K is too near its error, so which direction is easier isn't settled.", "In meV per magnetic atom, the energy along a less that along c is made of +0.209 from spin–orbit coupling in second variation with smearing, −0.057 from removing the smearing and −0.122 from the dipolar fields between the atoms (without a sample's shape). Half the change in each element's spin–orbit energy is Mn +0.061, Au +0.160, Ge +0.012, C +0.000. That splits what two elements cause together equally between them, and would add up to the first part if second order were exact.", "Orbital moments are means over a site's atoms, projected on orthogonalised (Löwdin) atomic orbitals, in second variation, and positive where parallel to the atom's spin.", "The dipolar part is summed over the spin density of the run without spin–orbit coupling. It leaves out each atom's field on itself, taking an atom to be all the points that lie nearest to it. With touching spheres as the atoms, it would be −0.119 meV per magnetic atom, in place of −0.122.", "In its projected form, r²SCAN sees the spin density only along the direction that is being tested, so a tilt of the spins away from that direction has no exchange field.", "The finest k-mesh has 9,126 points. The directions' energies are summed on it by tetrahedra, which have no smearing but converge more slowly with the k-mesh. The density, the spin and orbital moments and the elements' shares have a Gaussian smearing of 0.1 eV. The PAW data and the cutoff, of 528 eV, are the defaults of the DFT code.", "The remaining notes are on the crystal's structure and ground state.", "The magnetic order is undecided, since the lowest states are too close to rank with confidence."]}, "run_times": {"this_property": ["r²SCAN single point (16 atoms, 338 k-points, spin-polarised): 24 s on 8 vCPUs (Intel Xeon).", "NumPy and SciPy, dipolar sum over the spin density: 4 s on 8 vCPUs (Intel Xeon).", "r²SCAN single point with force-theorem magnetic anisotropy, continued from the converged state, 3 runs (16 atoms, 338 k-points, spin-polarised): from 81 s to 11 min (9,126-point k-mesh for the non-self-consistent bands) on 8 vCPUs (Intel Xeon), summing to 17 min.", "Together these used 2.3 vCPU-hours."]}}